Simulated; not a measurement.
{"formula": "YNi5B2", "space_group": "Immm", "property": "relaxed structure and formation energy", "method": {"name": "r²SCAN", "program": "dft", "known_error": "On alloys and other crystals with few anions or none in our tests, it missed measured formation enthalpies by 0.05 eV per atom and volumes by 1.5% on average. Its competing phases and elements may have used one too. Put on one zero, their energies agreed within 0.13 meV per atom in nine of ten, but about one magnetic run in fifty ended in another state."}, "notes": ["A learned potential took the relaxation's first steps, and DFT finished it. No distortion of lower symmetry was looked for, except any that an order of spins or orbitals brings, so the crystal may be unstable against one.", "The hull is built from a list of measured and predicted phases of these elements, in the same method. Most of those were relaxed by a learned potential and then loosely by DFT, which in a few left the potential's cell as it was.", "In our tests the cohesive energies of 22 transition metals missed by 0.4 eV per atom on average, and a compound carries its elements' errors in proportion.", "The states at the Fermi level are averaged over about 0.1 eV.", "A label such as Ni1 counts that element's sites, in the structure's order.", "The formation energy is relative to hcp Y (ferromagnetic in r²SCAN, unlike the real metal; the moments lower that metal by about 40 meV per Y atom), ferromagnetic fcc Ni and α-rhombohedral B.", "Our list of phases has no other structure of this formula, so none was compared."], "values": {"formation_energy_eV_per_atom": -0.433, "energy_above_hull_meV_per_atom": 19, "cohesive_energy_eV_per_atom": 5.4, "band_gap_eV": 0.0, "states_at_fermi_level_per_eV_per_atom": 0.49, "unenhanced_sommerfeld_coefficient_mJ_per_K2_per_mol_of_atoms": 1.16, "density_g_per_cm3": 7.61, "volume_Å3_per_atom": 11.02, "magnetic_order": "none", "dimensions_of_bonding": 3, "is_polar": false, "nearest_neighbours_Å": {"Ni–B": 1.99, "Y–B": 2.79}, "neighbours": {"Y": "4 B at 2.79 Å, 14 Ni (8 at 2.88, 2 at 3.05 and 4 at 3.08 Å) and 2 Y at 3.45 Å", "Ni1": "2 B at 1.99 Å (180° apart), 8 Ni at 2.47 Å and 2 Y at 3.05 Å", "Ni2": "3 B (1 at 2.07 and 2 at 2.18 Å), 6 Ni at 2.33 to 2.67 Å and 3 Y (2 at 2.88 and 1 at 3.08 Å)", "B": "7 Ni (1 at 1.99, 2 at 2.07 and 4 at 2.18 Å) and 2 Y at 2.79 Å"}, "lowest_mixture_of_other_formulas": [{"formula": "YNi4B", "space_group": "P6/mmm", "share_of_atoms": 0.5, "formation_energy_eV_per_atom": -0.464, "structure_is_from": "the Materials Project"}, {"formula": "YNi12B6", "space_group": "R-3m", "share_of_atoms": 0.396, "formation_energy_eV_per_atom": -0.398, "structure_is_from": "the Materials Project"}, {"formula": "YNi2B2", "space_group": "C2/c", "share_of_atoms": 0.104, "formation_energy_eV_per_atom": -0.594, "structure_is_from": "the Materials Project"}], "energy_above_that_mixture_meV_per_atom": 19}, "structure": {"cell": {"a": 3.451, "b": 6.102, "c": 8.371}, "sites": [["Y", "2a", 0, 0, 0], ["Ni", "2d", 0.5, 0, 0.5], ["Ni", "8l", 0, 0.1911, 0.3407], ["B", "4j", 0.5, 0, 0.2624]], "relaxed_in": "r²SCAN", "before_relaxation": {"source": "a calculated one from the Alexandria database", "space_group": "Immm", "cell": {"a": 3.483, "b": 6.159, "c": 8.429}, "sites": [["Y", "2a", 0, 0, 0], ["Ni", "2d", 0.5, 0, 0.5], ["Ni", "8l", 0, 0.1917, 0.3407], ["B", "4j", 0.5, 0, 0.262]]}}, "notes_on_the_results": {"notes": ["The relaxed crystal is itself among the listed phases, one from Alexandria.", "No lower state came from starting with parallel spins."]}, "run_times": {"relaxation_and_ground_state": ["The learned potential PET-OMat, first guess at the structure, which DFT may not use (8 atoms): 10 s on 4 vCPUs (Intel Xeon).", "r²SCAN single point, 5 runs (8 atoms): from 6 s (135 k-points, spin-polarised) to 32 s (1,152 k-points) on 4 vCPUs, summing to 76 s.", "r²SCAN relaxation (8 atoms, 432 k-points, 5 steps): 12 s on 4 vCPUs (Intel Xeon 6975P-C).", "r²SCAN single point with band energies (8 atoms, 576 k-points, bands at 356 k-points): 12 s on 4 vCPUs (AMD EPYC 9R45).", "Together these used 7.3 vCPU-minutes."]}}